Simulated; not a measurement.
{"formula": "Cu2ZnSiS4", "space_group": "Pmn2_1", "property": "relaxed structure and ground state", "method": {"name": "r²SCAN0", "program": "dft", "in_general": "The crystal is relaxed with density functional theory in a plane-wave PAW code, using r²SCAN0, a hybrid of r²SCAN with a quarter of exact exchange, with spin. DFT starts from a learned potential's guess (PET-MAD or PET-OMat) where that lies near the starting structure, and from the starting structure too where the guess goes far. A few collinear magnetic orders are tried wherever a moment survives, and the relaxation keeps the starting symmetry unless such an order lowers it. All this is at 0 K, for perfectly ordered crystals, without zero-point energy, spin–orbit coupling, a Hubbard U or long-range dispersion forces. Here r²SCAN relaxes each crystal first and searches its magnetic orders. r²SCAN0 then relaxes it again on a coarser k-mesh, and its energy is corrected to the usual mesh by the change that r²SCAN shows between the two. In HSE06, where we tested it, that leaves an error of about 2 meV per atom in an insulator, and up to 20 in a metal. Where both functionals give a crystal no moments and a gap of over 0.15 eV, and r²SCAN shows that the coarser mesh displaces its structure, that is corrected in the same way.", "caveats": ["r²SCAN0 is meant for wide gaps. In our tests, those that it put under 5 eV were 0.8 eV too wide on average."]}, "values": {"volume_Å3_per_atom": 18.07, "density_g_per_cm3": 4.01, "formation_energy_eV_per_atom": -0.795, "band_gap_eV": 3.69, "least_direct_gap_eV": 3.69, "magnetic_order": "none"}, "structure": {"cell": {"a": 7.316, "b": 6.45, "c": 6.126}, "sites": [["Cu", "4b", 0.2476, 0.1719, 0], ["Zn", "2a", 0, 0.3494, 0.49], ["Si", "2a", 0, 0.6704, 0.9897], ["S", "2a", 0, 0.3605, 0.8729], ["S", "2a", 0, 0.6783, 0.3376], ["S", "4b", 0.2359, 0.8318, 0.8742]], "relaxed_in": "r²SCAN0", "starting_structure": "a measured one from the Crystallography Open Database", "before_relaxation": {"space_group": "Pmn2_1", "cell": {"a": 7.437, "b": 6.4, "c": 6.139}, "sites": [["Cu", "4b", 0.2474, 0.1743, 0], ["Zn", "2a", 0, 0.3475, 0.496], ["Si", "2a", 0, 0.6743, 0.9921], ["S", "2a", 0, 0.3611, 0.874], ["S", "2a", 0, 0.6784, 0.3411], ["S", "4b", 0.2373, 0.8276, 0.8783]]}}, "measured": ["Measured at an unlisted temperature: a = 7.437 Å, b = 6.400 Å and c = 6.139 Å (Rosmus and Aitken, Acta Crystallographica E, 2011; COD 2229829). The relaxed volume is 1.1% smaller. In the measured cell, the relaxed fractional coordinates put every atom within 0.03 Å of its measured place."], "notes_on_the_results": {"notes": ["Relaxed Cu₂ZnSiS₄: space group Pmn2_1, 16 atoms in the primitive cell, 18.07 Å³ per atom, 4.01 g/cm³", "Neighbours: Cu has 4 S at 2.30 to 2.33 Å [CuS₄ tetrahedron, angles 105 to 113°]. Zn has 4 S (1 at 2.32, 1 at 2.35 and 2 at 2.37 Å) [ZnS₄ tetrahedron]. Si has 4 S (1 at 2.12, 1 at 2.13 and 2 at 2.14 Å) [SiS₄ tetrahedron]. S1 has 1 Si at 2.12 Å, 2 Cu at 2.32 Å and 1 Zn at 2.35 Å. S2 has 1 Si at 2.13 Å, 2 Cu at 2.31 Å and 1 Zn at 2.32 Å. S3 has 1 Si at 2.14 Å, 2 Cu at 2.30 and 2.33 Å and 1 Zn at 2.37 Å. The shortest Cu–Zn distance is 3.60 Å, Cu–Cu 3.62 Å, Zn–Si 3.66 Å and Cu–Si 3.67 Å.", "Formation energy: −0.795 eV per atom, from fcc Cu (space group Fm-3m), hcp Zn (space group P6_3/mmc), Si (space group Fd-3m) and orthorhombic S₈ (space group Fddd).", "Magnetism: no moments.", "r²SCAN had relaxed the crystal to 17.91 Å³ per atom.", "Band gap (r²SCAN0): 3.69 eV, direct, at Γ. On this structure r²SCAN's gap is 1.82 eV, and direct. r²SCAN0 is meant for wide gaps. In our tests, those that it put under 5 eV were 0.8 eV too wide on average."]}, "run_times": {"this_calculation": ["r²SCAN single point, 4 runs (16 atoms): from 7 s (3×3×3 k-mesh) to 30 s (36 k-points, spin-polarised) on 4 vCPUs (AMD EPYC), summing to 76 s.", "r²SCAN relaxation (16 atoms, 36 k-points, 4 steps): 11 s on 4 vCPUs (AMD EPYC).", "r²SCAN0 relaxation (16 atoms, 3×3×3 k-mesh, 5 steps): 36 s on 16 vCPUs (AMD EPYC).", "r²SCAN single point with band energies (16 atoms, 36 k-points, bands at 72 k-points): 16 s on 16 vCPUs (AMD EPYC).", "r²SCAN single point with band energies (16 atoms, 36 k-points, bands at 4 k-points): 11 s on 4 vCPUs (AMD EPYC).", "r²SCAN0 single point with band energies (16 atoms, 36 k-points, bands at 1 k-point): 51 s on 16 vCPUs (Intel Xeon).", "Together these used 34 vCPU-minutes."]}}